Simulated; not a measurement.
{"formula": "Ni3Pt", "space_group": "I4/mmm", "property": "plasma frequency and Fermi velocity", "method": {"name": "r²SCAN", "program": "The DFT code and BoltzTraP2 26.3.1", "known_error": "In our tests on 28 metals, its plasma frequencies missed the measured ones by 13% in the median and were mostly too high, most of all in the magnets Fe and FeSn, at 1.7 and 2.6 times the measured."}, "notes": ["BoltzTraP2 interpolated the bands from 905 irreducible k-points. The sums over the Fermi surface are at 300 K, without spin–orbit coupling. The plasma frequency is Drude's, unscreened. All electrons are taken to have one mean free path λ, which isn't calculated. Correlations that make electrons heavier are left out.", "These are the figures of the magnetic order that is given, and can change much with that order.", "The remaining notes are on the crystal's structure and ground state.", "r²SCAN can give a metal moments that are too large, or that the real one lacks, and can choose the wrong order."], "values": {"plasma_frequency_eV": 6.18, "rms_fermi_velocity_1e5_m_per_s": 3.85, "resistivity_times_mean_free_path_1e-16_ohm_m2": 6.47, "lowest_plasma_frequency_eV": 6.04, "highest_plasma_frequency_eV": 6.24, "resistivity_times_mean_free_path_along_best_axis_1e-16_ohm_m2": 6.25, "resistivity_times_mean_free_path_along_worst_axis_1e-16_ohm_m2": 6.96, "spin_polarisation_of_current_percent": 28}, "structure": {"cell": {"a": 3.629, "c": 7.211}, "sites": [["Ni", "2a", 0, 0, 0], ["Ni", "4d", 0, 0.5, 0.25], ["Pt", "2b", 0, 0, 0.5]], "relaxed_in": "r²SCAN", "starting_structure": "a calculated one from the Materials Project"}, "ground_state": {"method": "r²SCAN", "program": "dft", "energy_above_hull_meV_per_atom": 0, "magnetic_order": "ferromagnetic"}, "notes_on_the_results": {"notes": ["The plasma frequency is 6.24 eV in the ab plane and 6.04 along c, with a root mean square of 6.18.", "The resistivity times λ is 6.25 × 10⁻¹⁶ Ω m² in the ab plane and 6.96 along c, with a harmonic mean of 6.47.", "The mean plasma frequency is 4.95 eV for the majority spin and 3.70 eV for the minority spin, which add in squares. In these sums the two spins have 0.14 and 1.02 states per eV and atom, with root-mean-square velocities of 8.76 and 2.46 × 10⁵ m/s. With one relaxation time, the current's spin polarisation is 28%, in favour of the majority spin."]}, "run_times": {"this_property": ["r²SCAN single point with band energies, 6 runs (4 atoms, 4,500 k-points, spin-polarised): from 10 s (bands at 153 k-points) to 13 s (bands at 452 k-points) on 16 vCPUs (AMD EPYC), summing to 70 s.", "BoltzTraP2, band interpolation and Boltzmann transport, 3 runs (4 atoms, 11 bands): from 22 s (153 irreducible k-points) to 24 s (380 irreducible k-points) on 4 vCPUs (AMD EPYC), summing to 69 s.", "Together these used 23 vCPU-minutes."]}}